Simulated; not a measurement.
{"formula": "CoIn2O4", "space_group": "Fd-3m", "property": "band gap", "method": {"name": "HSE06, without phonons or spin–orbit coupling", "program": "dft", "known_error": "In our tests on 44 magnetic insulators of 3d metals, HSE06 missed the measured gap, mostly an edge of absorption, by 0.7 eV on average, and was usually too wide."}, "notes": ["Whether the gap is direct is judged in the zone of the magnetic cell, which is twice as large as the crystal's primitive cell and folds its bands.", "HSE06 with spin–orbit coupling isn't set up here for magnets.", "Spin–orbit coupling, which is left out, may change this gap.", "The remaining notes are on the crystal's structure and ground state.", "r²SCAN+U can choose the wrong magnetic order, or give one to a crystal that really has none."], "structure": {"origin_choice": 2, "cell": {"a": 8.949}, "sites": [["Co", "8a", 0.125, 0.125, 0.125], ["In", "16d", 0.5, 0.5, 0.5], ["O", "32e", 0.2566, 0.2566, 0.2566]], "relaxed_in": "r²SCAN+U (U = 2.3 eV on Co)", "starting_structure": "a calculated one from the Open Quantum Materials Database"}, "values": {"band_gap_eV": 2.43, "gap_type": "indirect, but nearly direct", "least_direct_gap_eV": 2.44, "band_gap_with_spin_orbit_eV": null, "sizes_of_the_largest_moments_within_atomic_spheres_μB": {"Co": 2.58}}, "ground_state": {"method": "r²SCAN+U", "program": "dft", "energy_above_hull_meV_per_atom": 30, "band_gap_eV": 1.62, "magnetic_order": "antiferromagnetic"}, "run_times": {"this_property": ["HSE06 single point with band energies (28 atoms, 25 k-points, bands at 4 k-points, spin-polarised): 66 s on 16 vCPUs (AMD EPYC)."]}}